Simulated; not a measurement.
{"formula": "C5H3ClCuN2O2", "space_group": "Pbcm", "property": "orbital make-up of the electronic states", "method": {"name": "r²SCAN+rVV10, with Löwdin's projections of the states", "program": "our DFT code", "known_error": "In our tests on 61 crystals, our DFT code and VASP agreed within 0.05 eV on a centre and 1 point on a share nine times in ten, but another choice of orbitals often changes a share by 10 to 60% of itself, and typically moves a centre by 0.1 eV, or by 0.3 for an early metal's d and 0.7 for a metal's p."}, "notes": ["Our DFT code projects the states on free atoms' orbitals, made orthogonal by Löwdin's method, and our own script averages over energy, so counts and shares are approximate.", "A shell's centre is the mean energy of the middle 80% of its filled states, over all its element's atoms, and its marks are the means around their 10% and 90% points. Its count includes its share of the bonds, so a formally empty shell has one too.", "Energies are from the valence-band top, and states are counted down to −12 eV. A shell may have gaps between its marks, so its centre is a mean and needn't be a level. Weight in a distant band can pull a mark far out, and the centre too.", "The shares of the highest filled and the lowest empty state are means over any states that are degenerate with them. Those within 0.3 eV can differ, since a flatter band nearby can outweigh that state.", "The rest of the states lies in shells that aren't named, such as most elements' outer s, or in no orbital, as between the atoms. Most metals' empty p shells aren't projected on, so their neighbours' counts and shares take in part of that weight.", "The remaining notes are on the crystal's structure and ground state.", "r²SCAN binds monovalent Cu in oxides too weakly against divalent Cu and the metal, by about 0.1 eV for each Cu atom in our test against measurement. So it makes Cu₂O unstable against CuO and Cu, though the real one is stable. r²SCAN binds monovalent Cu in halides too weakly against divalent Cu and the metal, by 0.3 to 0.5 eV for each Cu atom in our tests against measurement. So it makes the real CuCl, CuBr and CuI unstable, and halides with less Cu too stable.", "Without a U, the gap in r²SCAN+rVV10 of a compound with moments on an open d shell can be several times too narrow.", "r²SCAN+rVV10 can choose the wrong magnetic order, or give one to a crystal that really has none."], "caution": "Some of these results are doubtful; see the notes after them.", "values": {"filled_shells": {"Cu 3d": {"electrons_per_atom": 9.2, "centre_eV": -2.84, "lower_mark_eV": -5.0, "upper_mark_eV": -1.1}, "C 2p": {"electrons_per_atom": 2.2, "centre_eV": -6.6, "lower_mark_eV": -10.0, "upper_mark_eV": -3.0}, "O 2p": {"electrons_per_atom": 4.7, "centre_eV": -4.78, "lower_mark_eV": -8.5, "upper_mark_eV": -2.1}, "N 2p": {"electrons_per_atom": 3.2, "centre_eV": -6.2, "lower_mark_eV": -9.7, "upper_mark_eV": -3.3}, "H 1s": {"electrons_per_atom": 0.6, "centre_eV": -7.05, "lower_mark_eV": -9.9, "upper_mark_eV": -4.6}, "Cl 3p": {"electrons_per_atom": 5.7, "centre_eV": -1.85, "lower_mark_eV": -3.5, "upper_mark_eV": -0.8}}, "shares_within_0.3_eV_of_the_valence_band_top_percent": {"Cu 3d": 47, "Cl 3p": 36, "O 2p": 13, "C 2p": 1, "N 2p": 1, "the rest": 2}, "shares_within_0.3_eV_of_the_conduction_band_bottom_percent": {"Cu 3d": 60, "O 2p": 13, "N 2p": 13, "Cl 3p": 3, "C 2p": 2, "H 1s": 1, "the rest": 7}, "shares_of_the_highest_filled_state_percent": {"Cu 3d": 46, "Cl 3p": 36, "O 2p": 16, "the rest": 2}, "shares_of_the_lowest_empty_state_percent": {"Cu 3d": 63, "O 2p": 15, "N 2p": 11, "C 2p": 2, "H 1s": 1, "Cl 3p": 1, "the rest": 8}}, "structure": {"cell": {"a": 6.418, "b": 9.335, "c": 10.562}, "sites": [["Cu", "4a", 0, 0, 0], ["C", "4d", 0.0931, 0.029, 0.25], ["C", "4d", 0.1173, 0.4588, 0.25], ["C", "4d", 0.4676, 0.1525, 0.25], ["C", "8e", 0.3682, 0.1188, 0.1376], ["O", "8e", 0.196, 0.0669, 0.6436], ["N", "8e", 0.1802, 0.0573, 0.139], ["H", "4d", 0.381, 0.7033, 0.25], ["H", "8e", 0.4389, 0.1395, 0.0462], ["Cl", "4c", 0.8166, 0.25, 0]], "relaxed_in": "r²SCAN+rVV10", "starting_structure": "a measured one from the Crystallography Open Database"}, "ground_state": {"method": "r²SCAN+rVV10", "program": "our DFT code", "energy_above_hull_meV_per_atom": 200, "magnetic_order": "antiferromagnetic"}, "notes_on_the_results": {"notes": ["What a shell has below the lowest energy that is counted, as in the 2s bands of N, O and F, is left out, so its count can be short. That limit may run through a band here, so the marks and centres of C 2p may depend on it."]}, "run_times": {"this_property": ["Our DFT code, r²SCAN+rVV10 single point with density of states (56 atoms, 45 k-points, 324-point k-mesh for the density of states, spin-polarised): 4.0 min on 16 vCPUs (AMD EPYC)."]}}